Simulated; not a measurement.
{"formula": "ZnO", "crystal": "ZnO", "space_group": "P6_3mc", "property": "how much a point defect lowers the lattice thermal conductivity", "of": {"defect": "H on O's site", "site": "2b (0.3333, 0.6667, 0.3793)", "charge": 1, "unpaired_electrons": 0, "guest's_distance_from_that_site_in_r²SCAN_Å": 0.17, "masses_amu": {"H": 1.0, "O": 16.0}, "1e20_per_cm3_as_percent_of_the_atoms": 0.12}, "series": ["Defects on O's site in ZnO, at a charge of +1, as scatterers of heat", "H on O's site in ZnO, at each charge, as a scatterer of heat", "H on O's site in different crystals, at a charge of +1, as a scatterer of heat"], "method": {"programs": "VASP 6.6.1 for the forces, phono3py 4.13 for three-phonon scattering and the Boltzmann equation, FourPhonon 1.3 for four-phonon scattering, and our own scripts for the sum over the three lowest branches, isotope scattering (by Tamura's formula), relaxations, force constants and T-matrix", "steps": ["The defect's spin and starting structure were taken from a separate search of ours in VASP, among several structures. By that search's energies in r²SCAN, set against HSE06's band edges, this is its stable charge for Fermi levels from 0 to 2.51 eV above the valence-band top, in a gap of 2.54 eV.", "It was relaxed in r²SCAN in supercells of 72 and 192 sites, and from r²SCAN's structure in HSE06 and in PBEsol in 72, each at that method's own lattice constants, in a uniform background charge. Since one k-point can distort a defect in the small supercell, r²SCAN relaxed it there with 3 symmetric ones, and the force that one alone then leaves was taken out of the other two methods' relaxations. Its distances and stretching constants are given for the large supercell in r²SCAN, and for the small one in the other two.", "In each of those, force constants were calculated for the guest and its first neighbours, and for any far-moved or spin-bearing atoms and their neighbours, by moves of ±0.02 Å, with symmetry used for equivalent atoms. In r²SCAN's small supercell that was done for the nearest 18 atoms, out to about the second neighbours, and every method takes the outer ones' part from there. HSE06 and PBEsol take the change from the small supercell to the large one from r²SCAN. Further out, to about 9 Å, the change in the force constants comes from the defect's strain and the pure crystal's third-order constants.", "Each phonon's rate of scattering is the T-matrix's, which holds to all orders for one defect in an endless crystal (after Mingo and others, 2010). It's averaged over the defect's orientations, multiplied by the concentration, and added to the phonon's other rates. A rate that is given for a frequency is a weighted mean over the phonons within about 12% of it, each scaled to it as the fourth power (or within about 20% and as the square, for the pure crystal's). So near a sharp resonance it can be far from the rate at that very frequency. Mass and bonds interfere, so their separate parts don't add up to the whole. A resonance here is a frequency at which one scattering channel's phase shift rises through an odd multiple of π/2, where that channel scatters as strongly as it can. It may be sharp or very broad, and is counted only if the shift goes on by at least 0.1π before it falls back. The shifts are found with the crystal's spectrum smoothed over about 0.2% of its highest frequency, so a resonance that needs a sharper feature of that spectrum, such as a flat band's edge, isn't counted. In 200 tests on coarser grids of frequencies and wavevectors, 96% gave the same result within 3%. In the others the lowest resonance moved by up to 60%, or was found on only one grid.", "The pure crystal was relaxed in each method, at 0 K and with no thermal expansion. HSE06's was relaxed in r²SCAN with the hybrid's change in the forces and stress added, as found in a supercell of 72 atoms.", "Its harmonic force constants come from moving each atom by ±0.02 Å, in r²SCAN in a supercell of 192 atoms. HSE06's and PBEsol's are those, plus the method's own difference from r²SCAN in 72 atoms. Each supercell has one k-point, away from Γ, and a cutoff of 420 eV. The dipoles' long-range part has VASP's Born charges in PBEsol, and the electronic permittivity in r²SCAN from our DFT code. It's multiplied by 1.09 in HSE06 and 0.88 in PBEsol, as fitted to their distant force constants.", "Its third- and fourth-order constants were fitted to the forces in small, randomly shaken supercells, in r²SCAN and in PBEsol. HSE06 has no fit of its own. It takes r²SCAN's, with the third order multiplied by 0.94, the ratio of the two methods' cubic forces in one shaken supercell.", "The conductivity is the lattice's alone, with three-phonon, four-phonon and natural isotope scattering, and is a mean over directions unless one is named. Relaxation times were summed over a mesh of 10,625 wavevectors, except in the three lowest branches, which our own script summed over 6,000 distinct ones that crowd towards Γ. There the three- and four-phonon rates are interpolated, with the three-phonon ones near Γ calculated on meshes two and four times as fine. For longer waves than were calculated, both are taken to fall as the square of the frequency. What the full solution of the Boltzmann equation adds to the relaxation times' result was taken from a mesh of 2,025 wavevectors, and the tunnelling between branches was added."], "known_error": "This method missed our pass mark against measurements at 300 K. For 11 impurities that give few free carriers, r²SCAN's added thermal resistivity is typically off by a factor of 1.6, either way, where the mark was 1.5. The worst three are off by 2.5 to 3, and the conductivity itself typically by 22%. Of 21 pairs of their samples that differ clearly, 15 are in the right order. A twelfth impurity gave no result. No oxide is in that check. It's much worse for dopants that give free carriers. For five in Si, 3C-SiC and GaN, the measured added resistivity is typically four times r²SCAN's, and can be far more, probably because the carriers' own scattering is left out. So these values aren't those of a crystal with that many free carriers. The change in the force constants is cut off beyond the nearest atoms, in every method alike. Against r²SCAN's own forces for a frozen sound wave, on ten dopants, that put the bonds' part of the scattering off by about 10% in the middle of the acoustic band, and by a typical factor of 1.5 (2.7 at worst) at the lowest frequencies tested, either way. Against published calculations of 12 defects, r²SCAN's added resistivity is within 40% for nine. For three shallow dopants it's about two to four times smaller than theirs, which we haven't explained."}, "results": {"r²SCAN": {"mean_conductivity_at_300_K_without_free_carriers_W_per_m_K": {"pure": 45.6, "1e17 per cm³": 45.5, "1e18 per cm³": 44.8, "1e19 per cm³": 40.5, "1e20 per cm³": 25.8, "1e21 per cm³": 9.58}, "defects_per_cm3_that_lower_it_by": {"a tenth": 8.6e+18, "half": 1.4e+20}, "with_1e20_defects_per_cm3": {"fall_at_300_K_percent": 44, "added_thermal_resistivity_at_300_K_m_K_per_kW": 17, "conductivity_at_300_K_with_part_of_the_scattering_W_per_m_K": {"the change of mass alone": 45.2, "the change of the bonds alone": 25.8}, "other_conductivities_W_per_m_K": {"across c, at 300 K": {"pure": 44.1, "with_defects": 25.3}, "along c, at 300 K": {"pure": 48.6, "with_defects": 26.7}, "at 200 K": {"pure": 77.9, "with_defects": 35.3}, "at 400 K": {"pure": 31.5, "with_defects": 20.2}, "at 600 K": {"pure": 18.9, "with_defects": 13.8}, "with boundaries that limit free paths to 20 nm, at 300 K": {"pure": 11.0, "with_defects": 9.07}, "with boundaries that limit free paths to 100 nm, at 300 K": {"pure": 22.2, "with_defects": 15.1}, "with boundaries that limit free paths to 1000 nm, at 300 K": {"pure": 36.3, "with_defects": 20.9}}, "below_which_half_of_the_heat_is_carried_by_relaxation_times_at_300_K": {"frequency_THz": {"pure": 2.4}, "free_path_nm": {"pure": 98}}, "mean_scattering_rates_of_phonons_at_300_K_per_ns": {"1.5 THz": {"by_the_defects": 14, "by_their_mass_alone": 0.039, "by_their_bonds_alone": 12, "in_the_pure_crystal": 14}, "2 THz": {"by_the_defects": 98, "by_their_mass_alone": 0.11, "by_their_bonds_alone": 95, "in_the_pure_crystal": 22}, "3 THz": {"by_the_defects": 40, "by_their_mass_alone": 0.9, "by_their_bonds_alone": 39, "in_the_pure_crystal": 72}, "4 THz": {"by_the_defects": 50, "by_their_mass_alone": 0.95, "by_their_bonds_alone": 52, "in_the_pure_crystal": 120}}}, "lowest_resonance": {"frequency_THz": 1.0}, "the_guest's_neighbours": [{"to": "3 Zn", "distance_Å": 1.93, "stretching_constant_eV_per_Å2": -0.4}, {"to": "1 Zn", "distance_Å": 2.46, "stretching_constant_eV_per_Å2": -0.8}], "O's_neighbours_in_the_pure_crystal": [{"to": "3 Zn", "distance_Å": 1.97, "stretching_constant_eV_per_Å2": 6.0}, {"to": "1 Zn", "distance_Å": 1.98, "stretching_constant_eV_per_Å2": 5.6}], "principal_stiffnesses_against_moving_that_atom_alone_eV_per_Å2": {"H": [1.7, 2.6, 2.6], "O in the pure crystal": [12.5, 13.2, 13.2]}}, "HSE06": {"mean_conductivity_at_300_K_without_free_carriers_W_per_m_K": {"pure": 51.5, "1e17 per cm³": 51.4, "1e18 per cm³": 50.6, "1e19 per cm³": 45.2, "1e20 per cm³": 28.6, "1e21 per cm³": 11.2}, "defects_per_cm3_that_lower_it_by": {"a tenth": 7.6e+18, "half": 1.4e+20}, "with_1e20_defects_per_cm3": {"fall_at_300_K_percent": 44, "added_thermal_resistivity_at_300_K_m_K_per_kW": 16, "conductivity_at_300_K_with_part_of_the_scattering_W_per_m_K": {"the change of mass alone": 51.1, "the change of the bonds alone": 28.7}, "other_conductivities_W_per_m_K": {"across c, at 300 K": {"pure": 50.4, "with_defects": 28.7}, "along c, at 300 K": {"pure": 53.7, "with_defects": 28.6}, "at 200 K": {"pure": 88.8, "with_defects": 39.9}, "at 400 K": {"pure": 35.4, "with_defects": 22.3}, "at 600 K": {"pure": 21.1, "with_defects": 15.2}, "with boundaries that limit free paths to 20 nm, at 300 K": {"pure": 11.0, "with_defects": 9.05}, "with boundaries that limit free paths to 100 nm, at 300 K": {"pure": 22.6, "with_defects": 15.3}, "with boundaries that limit free paths to 1000 nm, at 300 K": {"pure": 39.1, "with_defects": 21.9}}, "below_which_half_of_the_heat_is_carried_by_relaxation_times_at_300_K": {"frequency_THz": {"pure": 2.3}, "free_path_nm": {"pure": 140}}, "mean_scattering_rates_of_phonons_at_300_K_per_ns": {"1.5 THz": {"by_their_mass_alone": 0.034, "in_the_pure_crystal": 11}, "2 THz": {"by_the_defects": 120, "by_their_mass_alone": 0.099, "by_their_bonds_alone": 110, "in_the_pure_crystal": 18}, "3 THz": {"by_the_defects": 35, "by_their_mass_alone": 0.68, "by_their_bonds_alone": 34, "in_the_pure_crystal": 66}, "4 THz": {"by_the_defects": 53, "by_their_mass_alone": 0.86, "by_their_bonds_alone": 54, "in_the_pure_crystal": 130}}}, "lowest_resonance": {"frequency_THz": 1.1}, "the_guest's_neighbours": [{"to": "3 Zn", "distance_Å": 2.0, "stretching_constant_eV_per_Å2": -0.7}, {"to": "1 Zn", "distance_Å": 2.38, "stretching_constant_eV_per_Å2": -1.0}], "O's_neighbours_in_the_pure_crystal": [{"to": "3 Zn", "distance_Å": 1.98, "stretching_constant_eV_per_Å2": 5.6}, {"to": "1 Zn", "distance_Å": 1.99, "stretching_constant_eV_per_Å2": 5.2}], "principal_stiffnesses_against_moving_that_atom_alone_eV_per_Å2": {"H": [1.8, 2.5, 2.5], "O in the pure crystal": [12.5, 13.2, 13.2]}}, "PBEsol": {"no_result": "Its force constants in PBEsol, in the small supercell, leave one distortion unstable, but relaxing along that gained under 1 meV. So either its well is too flat for these force constants to resolve, or the single k-point has softened it, and no harmonic scattering rates can be given."}}, "structure": {"host": {"cell_in_Å": {"r²SCAN": {"a": 3.241, "c": 5.22}, "HSE06": {"a": 3.255, "c": 5.244}, "PBEsol": {"a": 3.236, "c": 5.225}}, "sites_in_r²SCAN": [["Zn", "2b", 0.3333, 0.6667, -0.0003], ["O", "2b", 0.3333, 0.6667, 0.3793]], "starting_structure": "a measured one from the Crystallography Open Database"}, "the_guest's_place_in_r²SCAN_as_fractions_of_the_cell": [0.332, 0.666, 0.412], "nearby_atoms_in_r²SCAN_in_Å_from_the_guest_with_x_along_a_and_y_in_the_plane_of_a_and_b": [["H", 0.0, 0.0, 0.0], ["Zn", -1.62, -0.93, 0.48], ["Zn", 1.63, -0.94, 0.48], ["Zn", 0.0, 1.88, 0.48], ["Zn", 0.0, 0.0, -2.46], ["O", 1.6, -0.92, 2.43], ["O", -1.6, -0.92, 2.43], ["O", 0.0, 1.85, 2.43], ["Zn", 0.0, 0.0, 3.13], ["O", 1.6, -2.77, -0.17], ["O", -3.2, 0.0, -0.17], ["O", -1.6, -2.77, -0.17], ["O", -1.6, 2.77, -0.17], ["O", 3.2, 0.0, -0.17], ["O", 1.6, 2.77, -0.17], ["O", 1.64, -0.94, -2.77], ["O", 0.0, 1.89, -2.76], ["O", -1.63, -0.94, -2.77]]}, "notes": {"on all the methods": ["These values are for this defect alone, spread at random, with no clusters or precipitates. The higher concentrations may be far more than the crystal can dissolve.", "A charged defect comes with free carriers or with other defects that balance its charge, and their own scattering is left out, as is any heat that carriers conduct. For a shallow dopant, the free carriers can scatter more than the dopant does.", "The charge's pull on the ions is included only within the supercell. In 16 tests in r²SCAN, carrying it on to 11 Å by Coulomb's law typically raised the added resistivity by about 10% (from −4 to +21%), so it's probably a little low here, unless other charges screen that pull. The rates at the lowest frequencies typically rose by half, and at most nearly threefold, while some others fell. In 56 more tests it moved the lowest resonance by over 10% in about a tenth, and at most by a factor of two.", "Spin–orbit coupling is left out.", "In r²SCAN, the added resistivity at 1e20 per cm³ changes by 3.6% without the finest mesh of wavevectors, by relaxation times, and by 2.2% if the second neighbours' own force constants come from the strain alone.", "In the small supercell, r²SCAN's relaxation had first stopped on a saddle point, as its force constants showed. Pushed off that and relaxed again, it ended 0.003 eV lower, and that is the structure used.", "The pure crystal's own force constants and scattering rates were calculated once beforehand, in 715 core-hours, which the runs below leave out.", "VASP prints its BRMIX warning once in a charged cell's first, rough run, since that starts from neutral atoms' density. That one is harmless."], "on r²SCAN": ["An atom beside the defect is held so loosely that it would move by 0.26 Å (root mean square) along its softest direction at 300 K, against 0.09 Å in the pure crystal. Harmonic force constants describe that poorly, so these values are rough."], "on HSE06": ["An atom beside the defect is held so loosely that it would move by 0.24 Å (root mean square) along its softest direction at 300 K, against 0.09 Å in the pure crystal. Harmonic force constants describe that poorly, so these values are rough."]}, "run_times": ["r²SCAN relaxation in VASP, 7 runs (72 to 192 atoms): 248 to 2,454 s each on 32 vCPUs (AMD EPYC, Intel Xeon).", "r²SCAN relaxation in VASP, 2 runs (72 atoms): 191 to 224 s each on 16 vCPUs (AMD EPYC).", "r²SCAN force constants in VASP, 7 runs (72 atoms): 1,641 to 2,729 s each on 16 vCPUs (AMD EPYC, Intel Xeon).", "the change in the force constants, and the supercell's stability, 16 runs: 1 to 2 s each on 4 vCPUs (AMD EPYC, Intel Xeon).", "r²SCAN force constants in VASP, 5 runs (192 atoms): 3,968 to 5,906 s each on 32 vCPUs (AMD EPYC, Intel Xeon).", "the change in the force constants, matched between the supercells, 2 runs: 1 to 2 s each on 4 vCPUs (Intel Xeon).", "the T-matrix, and the Boltzmann equation in phono3py, 2 runs: 181 to 183 s each on 16 vCPUs (Intel Xeon).", "the scattering's phase shifts, for any resonances, 2 runs: 73 to 80 s each on 16 vCPUs (AMD EPYC).", "HSE06 relaxation in VASP (72 atoms): 1,368 s on 32 vCPUs (AMD EPYC).", "HSE06 force constants in VASP, 3 runs (72 atoms): 1,054 to 2,161 s each on 32 vCPUs (AMD EPYC).", "PBEsol relaxation in VASP, 2 runs (72 atoms): 304 to 505 s each on 16 vCPUs (AMD EPYC, Intel Xeon).", "PBEsol force constants in VASP, 2 runs (72 atoms): 606 to 934 s each on 16 vCPUs (AMD EPYC, Intel Xeon)."]}